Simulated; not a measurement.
{"formula": "MnF4", "space_group": "I4_1md", "property": "band gap", "method": {"name": "HSE06, without phonons or spin–orbit coupling", "program": "dft", "known_error": "In our tests on 44 magnetic insulators of 3d metals, HSE06 missed the measured gap, mostly an edge of absorption, by 0.7 eV on average, and was usually too wide."}, "notes": ["The least direct gap is taken within one spin.", "HSE06's band edges were sought on its k-mesh, at points where the ground state's bands lie at or near their edges, and where its own levels pointed to a narrower gap. So a place that symmetry doesn't fix is usually taken from those bands, and is only rough.", "Excitations within a partly filled d shell can absorb light far below this gap.", "Coordinates of k are in the reciprocal axes of the conventional cell.", "The remaining notes are on the crystal's structure and ground state.", "r²SCAN+U can choose the wrong magnetic order, or give one to a crystal that really has none."], "structure": {"cell": {"a": 6.323, "c": 5.707}, "sites": [["Mn", "4a", 0, 0, 0], ["F", "8b", 0, 0.2004, 0.7998], ["F", "8b", 0, 0.206, 0.2543]], "relaxed_in": "r²SCAN+U (U = 1.7 eV on Mn)", "starting_structure": "a calculated one from the Alexandria database"}, "values": {"band_gap_eV": 3.93, "gap_type": "indirect", "valence_top_at": "Γ", "conduction_bottom_at": "near k = (0, 0, 0.7)", "least_direct_gap_eV": 3.97, "least_direct_gap_at": "Γ", "sizes_of_the_largest_moments_within_atomic_spheres_μB": {"Mn": 2.43}}, "ground_state": {"method": "r²SCAN+U", "program": "dft", "energy_above_hull_meV_per_atom": 0, "band_gap_eV": 2.31, "magnetic_order": "ferromagnetic"}, "notes_on_the_results": {"notes": ["Both edges belong to the majority spin."]}, "run_times": {"this_property": ["HSE06 single point with band energies (10 atoms, 4×4×4 k-mesh, bands at 2 k-points, spin-polarised): 13 s on 16 vCPUs (AMD EPYC)."]}}